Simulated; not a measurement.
{"formula": "C", "crystal": "diamond", "space_group": "Fd-3m", "property": "how much a point defect lowers the lattice thermal conductivity", "of": {"defect": "Sc on C's site", "site": "8a (0.125, 0.125, 0.125)", "charge": -1, "unpaired_electrons": 0, "guest's_distance_from_that_site_in_r²SCAN_Å": 0.0, "masses_amu": {"Sc": 45.0, "C": 12.0}, "1e20_per_cm3_as_percent_of_the_atoms": 0.056}, "series": ["Defects on C's site in diamond, at a charge of −1, as scatterers of heat", "Sc on C's site in diamond, at each charge, as a scatterer of heat", "Sc on C's site in different crystals, at a charge of −1, as a scatterer of heat"], "method": {"programs": "VASP 6.6.1 for the forces, phono3py 4.13 for three-phonon scattering and the Boltzmann equation, FourPhonon 1.3 for four-phonon scattering, and our own scripts for the sum over the three lowest branches, isotope scattering (by Tamura's formula), relaxations, force constants and T-matrix", "steps": ["The defect's spin and starting structure were taken from a separate search of ours in VASP, among several structures. By that search's energies in r²SCAN, set against HSE06's band edges, this is its stable charge for Fermi levels from 2.18 to 5.3 eV above the valence-band top, in a gap of 5.3 eV.", "It was relaxed in r²SCAN in supercells of 64 and 216 sites, and from r²SCAN's structure in HSE06 and in PBEsol in 64, each at that method's own lattice constants, in a uniform background charge. Since one k-point can distort a defect in the small supercell, r²SCAN relaxed it there with 4 symmetric ones, and the force that one alone then leaves was taken out of the other two methods' relaxations. Its distances and stretching constants are given for the large supercell in r²SCAN, and for the small one in the other two.", "In each of those, force constants were calculated for the guest and its first neighbours, and for any far-moved or spin-bearing atoms and their neighbours, by moves of ±0.02 Å, with symmetry used for equivalent atoms. HSE06 and PBEsol take the change from the small supercell to the large one from r²SCAN. Further out, to about 7 Å, the change in the force constants comes from the defect's strain and the pure crystal's third-order constants.", "Each phonon's rate of scattering is the T-matrix's, which holds to all orders for one defect in an endless crystal (after Mingo and others, 2010). It's averaged over the defect's orientations, multiplied by the concentration, and added to the phonon's other rates. A rate that is given for a frequency is a weighted mean over the phonons within about 12% of it, each scaled to it as the fourth power (or within about 20% and as the square, for the pure crystal's). So near a sharp resonance it can be far from the rate at that very frequency. Mass and bonds interfere, so their separate parts don't add up to the whole. A resonance here is a frequency at which one scattering channel's phase shift rises through an odd multiple of π/2, where that channel scatters as strongly as it can. It may be sharp or very broad, and is counted only if the shift goes on by at least 0.1π before it falls back. The shifts are found with the crystal's spectrum smoothed over about 0.2% of its highest frequency, so a resonance that needs a sharper feature of that spectrum, such as a flat band's edge, isn't counted. In 200 tests on coarser grids of frequencies and wavevectors, 96% gave the same result within 3%. In the others the lowest resonance moved by up to 60%, or was found on only one grid.", "The pure crystal was relaxed in each method, at 0 K and with no thermal expansion. HSE06's was relaxed in r²SCAN with the hybrid's change in the forces and stress added, as found in a supercell of 64 atoms.", "Its harmonic force constants come from moving each atom by ±0.02 Å, in r²SCAN in a supercell of 216 atoms. HSE06's and PBEsol's are those, plus the method's own difference from r²SCAN in 64 atoms. Each supercell has one k-point, away from Γ, and a cutoff of 420 eV.", "Its third- and fourth-order constants were fitted to the forces in small, randomly shaken supercells, in r²SCAN and in PBEsol. HSE06 has no fit of its own. It takes r²SCAN's, with the third order multiplied by 1.06, the ratio of the two methods' cubic forces in one shaken supercell.", "The conductivity is the lattice's alone, with three-phonon, four-phonon and natural isotope scattering, and is a mean over directions unless one is named. Relaxation times were summed over a mesh of 29,791 wavevectors, except in the three lowest branches, which our own script summed over 6,000 distinct ones that crowd towards Γ. There the three- and four-phonon rates are interpolated, with the three-phonon ones near Γ calculated on meshes two and four times as fine. For longer waves than were calculated, both are taken to fall as the square of the frequency. What the full solution of the Boltzmann equation adds to the relaxation times' result was taken from a mesh of 9,261 wavevectors, and the tunnelling between branches was added."], "known_error": "This method missed our pass mark against measurements at 300 K. For 11 impurities that give few free carriers, r²SCAN's added thermal resistivity is typically off by a factor of 1.6, either way, where the mark was 1.5. The worst three are off by 2.5 to 3, and the conductivity itself typically by 22%. Of 21 pairs of their samples that differ clearly, 15 are in the right order. A twelfth impurity gave no result. It's much worse for dopants that give free carriers. For five in Si, 3C-SiC and GaN, the measured added resistivity is typically four times r²SCAN's, and can be far more, probably because the carriers' own scattering is left out. So these values aren't those of a crystal with that many free carriers. The change in the force constants is cut off beyond the nearest atoms, in every method alike. Against r²SCAN's own forces for a frozen sound wave, on ten dopants, that put the bonds' part of the scattering off by about 10% in the middle of the acoustic band, and by a typical factor of 1.5 (2.7 at worst) at the lowest frequencies tested, either way. Against published calculations of 12 defects, r²SCAN's added resistivity is within 40% for nine. For three shallow dopants it's about two to four times smaller than theirs, which we haven't explained."}, "results": {"r²SCAN": {"mean_conductivity_at_300_K_without_free_carriers_W_per_m_K": {"pure": 2250, "1e17 per cm³": 2230, "1e18 per cm³": 2070, "1e19 per cm³": 1360, "1e20 per cm³": 435, "1e21 per cm³": 110}, "defects_per_cm3_that_lower_it_by": {"a tenth": 1.3e+18, "half": 1.7e+19}, "with_1e20_defects_per_cm3": {"fall_at_300_K_percent": 81, "added_thermal_resistivity_at_300_K_m_K_per_kW": 1.9, "conductivity_at_300_K_with_part_of_the_scattering_W_per_m_K": {"the change of mass alone": 693, "the change of the bonds alone": 453}, "other_conductivities_W_per_m_K": {"at 200 K": {"pure": 4770, "with_defects": 593}, "at 400 K": {"pure": 1540, "with_defects": 406}, "at 600 K": {"pure": 964, "with_defects": 369}, "with boundaries that limit free paths to 20 nm, at 300 K": {"pure": 77.9, "with_defects": 59.9}, "with boundaries that limit free paths to 100 nm, at 300 K": {"pure": 314, "with_defects": 153}, "with boundaries that limit free paths to 1000 nm, at 300 K": {"pure": 1220, "with_defects": 273}}, "below_which_half_of_the_heat_is_carried_by_relaxation_times_at_300_K": {"frequency_THz": {"pure": 14}, "free_path_nm": {"pure": 500}}, "mean_scattering_rates_of_phonons_at_300_K_per_ns": {"4 THz": {"by_their_mass_alone": 0.38, "in_the_pure_crystal": 4.3}, "6 THz": {"by_their_mass_alone": 2.6, "in_the_pure_crystal": 8.7}, "8 THz": {"by_their_mass_alone": 13, "in_the_pure_crystal": 13}, "12 THz": {"in_the_pure_crystal": 19}, "16 THz": {"by_their_mass_alone": 110, "in_the_pure_crystal": 21}, "24 THz": {"by_their_mass_alone": 72}}}, "lowest_resonance": {"frequency_THz": 4.9}, "the_guest's_neighbours": [{"to": "4 C", "distance_Å": 1.9, "stretching_constant_eV_per_Å2": 27.8}], "C's_neighbours_in_the_pure_crystal": [{"to": "4 C", "distance_Å": 1.54, "stretching_constant_eV_per_Å2": 13.8}], "principal_stiffnesses_against_moving_that_atom_alone_eV_per_Å2": {"Sc": [32.3, 32.3, 32.3], "C in the pure crystal": [46.2, 46.2, 46.2]}}, "HSE06": {"mean_conductivity_at_300_K_without_free_carriers_W_per_m_K": {"pure": 2510, "1e17 per cm³": 2480, "1e18 per cm³": 2290, "1e19 per cm³": 1490, "1e20 per cm³": 468, "1e21 per cm³": 115}, "defects_per_cm3_that_lower_it_by": {"a tenth": 1.2e+18, "half": 1.6e+19}, "with_1e20_defects_per_cm3": {"fall_at_300_K_percent": 81, "added_thermal_resistivity_at_300_K_m_K_per_kW": 1.7, "conductivity_at_300_K_with_part_of_the_scattering_W_per_m_K": {"the change of mass alone": 776, "the change of the bonds alone": 492}, "other_conductivities_W_per_m_K": {"at 200 K": {"pure": 5440, "with_defects": 626}, "at 400 K": {"pure": 1700, "with_defects": 440}, "at 600 K": {"pure": 1060, "with_defects": 403}, "with boundaries that limit free paths to 20 nm, at 300 K": {"pure": 79.3, "with_defects": 61.3}, "with boundaries that limit free paths to 100 nm, at 300 K": {"pure": 323, "with_defects": 159}, "with boundaries that limit free paths to 1000 nm, at 300 K": {"pure": 1300, "with_defects": 289}}, "below_which_half_of_the_heat_is_carried_by_relaxation_times_at_300_K": {"frequency_THz": {"pure": 14}, "free_path_nm": {"pure": 580}}, "mean_scattering_rates_of_phonons_at_300_K_per_ns": {"4 THz": {"by_their_mass_alone": 0.36, "in_the_pure_crystal": 3.3}, "6 THz": {"by_their_mass_alone": 2.4, "in_the_pure_crystal": 6.9}, "8 THz": {"by_their_mass_alone": 12, "in_the_pure_crystal": 11}, "12 THz": {"by_their_mass_alone": 240, "in_the_pure_crystal": 17}, "16 THz": {"in_the_pure_crystal": 19}, "24 THz": {"by_their_mass_alone": 71, "in_the_pure_crystal": 38}}}, "lowest_resonance": {"frequency_THz": 4.7}, "the_guest's_neighbours": [{"to": "4 C", "distance_Å": 1.88, "stretching_constant_eV_per_Å2": 29.3}], "C's_neighbours_in_the_pure_crystal": [{"to": "4 C", "distance_Å": 1.53, "stretching_constant_eV_per_Å2": 15.6}], "principal_stiffnesses_against_moving_that_atom_alone_eV_per_Å2": {"Sc": [32.7, 32.7, 32.7], "C in the pure crystal": [48.9, 48.9, 48.9]}}, "PBEsol": {"mean_conductivity_at_300_K_without_free_carriers_W_per_m_K": {"pure": 2220, "1e17 per cm³": 2200, "1e18 per cm³": 2040, "1e19 per cm³": 1370, "1e20 per cm³": 438, "1e21 per cm³": 106}, "defects_per_cm3_that_lower_it_by": {"a tenth": 1.3e+18, "half": 1.7e+19}, "with_1e20_defects_per_cm3": {"fall_at_300_K_percent": 80, "added_thermal_resistivity_at_300_K_m_K_per_kW": 1.8, "conductivity_at_300_K_with_part_of_the_scattering_W_per_m_K": {"the change of mass alone": 702, "the change of the bonds alone": 455}, "other_conductivities_W_per_m_K": {"at 200 K": {"pure": 4770, "with_defects": 579}, "at 400 K": {"pure": 1510, "with_defects": 411}, "at 600 K": {"pure": 934, "with_defects": 372}, "with boundaries that limit free paths to 20 nm, at 300 K": {"pure": 79.5, "with_defects": 61.5}, "with boundaries that limit free paths to 100 nm, at 300 K": {"pure": 319, "with_defects": 157}, "with boundaries that limit free paths to 1000 nm, at 300 K": {"pure": 1210, "with_defects": 282}}, "below_which_half_of_the_heat_is_carried_by_relaxation_times_at_300_K": {"frequency_THz": {"pure": 14}, "free_path_nm": {"pure": 490}}, "mean_scattering_rates_of_phonons_at_300_K_per_ns": {"4 THz": {"by_their_mass_alone": 0.4, "in_the_pure_crystal": 4.1}, "6 THz": {"by_their_mass_alone": 2.8, "in_the_pure_crystal": 8.2}, "8 THz": {"by_their_mass_alone": 14, "in_the_pure_crystal": 13}, "12 THz": {"in_the_pure_crystal": 19}, "16 THz": {"by_their_mass_alone": 99, "in_the_pure_crystal": 22}, "24 THz": {"by_their_mass_alone": 73, "in_the_pure_crystal": 42}}}, "lowest_resonance": {"frequency_THz": 4.5}, "the_guest's_neighbours": [{"to": "4 C", "distance_Å": 1.89, "stretching_constant_eV_per_Å2": 27.7}], "C's_neighbours_in_the_pure_crystal": [{"to": "4 C", "distance_Å": 1.54, "stretching_constant_eV_per_Å2": 14.2}], "principal_stiffnesses_against_moving_that_atom_alone_eV_per_Å2": {"Sc": [30.8, 30.8, 30.8], "C in the pure crystal": [45.1, 45.1, 45.1]}}}, "structure": {"host": {"cell_in_Å": {"r²SCAN": {"a": 3.561}, "HSE06": {"a": 3.543}, "PBEsol": {"a": 3.555}}, "sites_in_r²SCAN": [["C", "8a", 0.125, 0.125, 0.125]], "origin_choice": 2, "starting_structure": "a measured one from the Crystallography Open Database"}, "the_guest's_place_in_r²SCAN_as_fractions_of_the_cell": [0.125, 0.125, 0.125], "nearby_atoms_in_r²SCAN_in_Å_from_the_guest_with_x_along_a_and_y_in_the_plane_of_a_and_b": [["Sc", 0.0, 0.0, 0.0], ["C", 1.1, -1.1, 1.1], ["C", 1.1, 1.1, -1.1], ["C", -1.1, 1.1, 1.1], ["C", -1.1, -1.1, -1.1], ["C", -0.03, 1.82, 1.82], ["C", -0.03, -1.82, -1.82], ["C", -1.82, -1.82, -0.03], ["C", -1.82, 0.03, 1.82], ["C", 1.82, 1.82, -0.03], ["C", 1.82, 0.03, -1.82], ["C", 0.03, 1.82, -1.82], ["C", -1.82, -0.03, -1.82], ["C", -1.82, 1.82, 0.03], ["C", 0.03, -1.82, 1.82], ["C", 1.82, -1.82, 0.03], ["C", 1.82, -0.03, 1.82]]}, "notes": {"on all the methods": ["These values are for this defect alone, spread at random, with no clusters or precipitates. The higher concentrations may be far more than the crystal can dissolve.", "A charged defect comes with free carriers or with other defects that balance its charge, and their own scattering is left out, as is any heat that carriers conduct. For a shallow dopant, the free carriers can scatter more than the dopant does.", "Spin–orbit coupling is left out.", "In r²SCAN, the added resistivity at 1e20 per cm³ changes by 1% without the finest mesh of wavevectors, by relaxation times.", "In the small supercell, one k-point leaves a force of up to 0.68 eV/Å in r²SCAN on the structure that was relaxed with several. So the defect feels its periodic images strongly there, and the other methods' differences from r²SCAN are less sure.", "The pure crystal's own force constants and scattering rates were calculated once beforehand, in 65 core-hours, which the runs below leave out.", "VASP prints its BRMIX warning once in a charged cell's first, rough run, since that starts from neutral atoms' density. That one is harmless."], "on r²SCAN": ["Left free, it lost some of the symmetry of r²SCAN's structure in the small supercell, but gained only 2 meV by that. The single k-point lacks that symmetry too and is the likely cause, so it was relaxed again with the symmetry held, and that is the structure used."], "on PBEsol": ["Left free, it lost some of the symmetry of r²SCAN's structure in the small supercell, but gained under 1 meV by that. The single k-point lacks that symmetry too and is the likely cause, so it was relaxed again with the symmetry held, and that is the structure used."]}, "run_times": ["r²SCAN relaxation in VASP (64 atoms): 279 s on 32 vCPUs (AMD EPYC).", "r²SCAN relaxation in VASP, 3 runs (64 to 216 atoms): 31 to 889 s each on 16 vCPUs (AMD EPYC, Intel Xeon).", "r²SCAN force constants in VASP, 3 runs (64 to 216 atoms): 369 to 1,596 s each on 16 vCPUs (AMD EPYC, Intel Xeon).", "the change in the force constants, and the supercell's stability, 4 runs: 1 to 2 s each on 4 vCPUs (Intel Xeon).", "the change in the force constants, matched between the supercells, 3 runs: 1 to 2 s each on 4 vCPUs (Intel Xeon).", "the T-matrix, and the Boltzmann equation in phono3py, 3 runs: 318 to 379 s each on 16 vCPUs (AMD EPYC, Intel Xeon).", "the scattering's phase shifts, for any resonances, 3 runs: 75 to 108 s each on 16 vCPUs (AMD EPYC, Intel Xeon).", "HSE06 relaxation in VASP (64 atoms): 177 s on 16 vCPUs (AMD EPYC).", "HSE06 force constants in VASP (64 atoms): 696 s on 16 vCPUs (AMD EPYC).", "PBEsol relaxation in VASP, 2 runs (64 atoms): 33 to 43 s each on 16 vCPUs (AMD EPYC).", "PBEsol force constants in VASP (64 atoms): 77 s on 16 vCPUs (Intel Xeon)."]}